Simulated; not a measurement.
{"formula": "SrAg6Ga4", "space_group": "P-6m2", "property": "orbital make-up of the electronic states", "method": {"name": "r²SCAN, with Löwdin's projections of the states", "program": "our DFT code", "known_error": "In our tests on 61 crystals, our DFT code and VASP agreed within 0.05 eV on a centre and 1 point on a share nine times in ten, but another choice of orbitals often changes a share by 10 to 60% of itself, and typically moves a centre by 0.1 eV, or by 0.3 for an early metal's d and 0.7 for a metal's p."}, "notes": ["Our DFT code projects the states on free atoms' orbitals, made orthogonal by Löwdin's method, and our own script averages over energy, so counts and shares are approximate.", "A shell's centre is the mean energy of the middle 80% of its filled states, over all its element's atoms, and its marks are the means around their 10% and 90% points. Its count includes its share of the bonds, so a formally empty shell has one too.", "Energies are from the Fermi level, and states are counted down to −12 eV, or −17 for Ga 4s and Ga 4p. A shell may have gaps between its marks, so its centre is a mean and needn't be a level. Weight in a distant band can pull a mark far out, and the centre too.", "Densities of states are of both spins, and are converged to about 5%, except beside narrow peaks and in dips. Those at the Fermi level are averaged over about 0.1 eV, so beside a steep edge they take in its tail.", "The rest of the states lies in shells that aren't named, such as most elements' outer s, or in no orbital, as between the atoms. Most metals' empty p shells aren't projected on, so their neighbours' counts and shares take in part of that weight.", "The empty d shell of Sr is projected on for the shares, and not for the counts.", "The d shell of Sr is wide enough to take in part of the neighbours' states, so its weight at the Fermi level can be too high."], "values": {"filled_shells": {"Ag 4d": {"electrons_per_atom": 9.8, "centre_eV": -5.26, "lower_mark_eV": -6.3, "upper_mark_eV": -4.2}, "Ga 4s": {"electrons_per_atom": 1.4, "centre_eV": -6.43, "lower_mark_eV": -9.1, "upper_mark_eV": -1.6}, "Ga 4p": {"electrons_per_atom": 2.6, "centre_eV": -3.05, "lower_mark_eV": -6.7, "upper_mark_eV": -0.5}}, "states_at_the_fermi_level_per_eV_per_atom": 0.36, "mean_states_per_eV_per_atom_in_ranges_from_the_fermi_level": {"−1.5 to 0 eV": 0.34, "−0.3 to 0 eV": 0.38, "0 to 0.3 eV": 0.35, "0 to 1.5 eV": 0.31}, "shares_at_the_fermi_level_percent": {"Ga 4p": 52, "Sr 4d": 16, "Ag 4d": 11, "Ga 4s": 6, "the rest": 15}, "states_at_the_fermi_level_per_eV_per_atom_of_its_element": {"Sr 4d": 0.64, "Ag 4d": 0.071, "Ga 4s": 0.061, "Ga 4p": 0.51}}, "structure": {"cell": {"a": 7.446, "c": 4.385}, "sites": [["Sr", "1a", 0, 0, 0], ["Ag", "3j", 0.5364, 0.4636, 0], ["Ag", "3k", 0.2042, 0.7958, 0.5], ["Ga", "1c", "1/3", "2/3", 0], ["Ga", "3k", 0.7965, 0.2035, 0.5]], "relaxed_in": "r²SCAN", "starting_structure": "a calculated one from the Alexandria database"}, "ground_state": {"method": "r²SCAN", "program": "our DFT code", "energy_above_hull_meV_per_atom": 71, "magnetic_order": "none"}, "notes_on_the_results": {"notes": ["Within 1.5 eV of the Fermi level the density of states, per eV and atom and averaged over about 0.1 eV, is highest (0.39) at −0.15 eV. Within 1.5 eV of the Fermi level it is lowest (0.27) at +0.90 eV."]}, "run_times": {"this_property": ["Our DFT code, r²SCAN single point with density of states, 2 runs (11 atoms, 288 k-points, 1,500-point k-mesh for the density of states): 29 to 42 s each on 16 vCPUs (AMD EPYC).", "Of these, the runs added for the analysis of the shells (methods run: r²SCAN) used 7.7 vCPU-minutes.", "Of these, the runs added for the analysis of the Fermi level (methods run: r²SCAN) used 11 vCPU-minutes.", "A calculation may also rest on runs that weren't added for it."]}}